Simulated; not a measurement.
{"series": "Cl crossing amorphous alloys that are about half Co", "what_changes": "the other metal", "about": "These values are gathered from the members' own records, and the series may have further members that aren't given here. A pair of members is compared in the methods that have both. The methods disagree on it if two put it in opposite orders, each by more than any stated margin, and it's otherwise too close to tell if one is within that margin. Signs are counted likewise. A percentage is null where the mean size is within the margin. Agreement between methods doesn't show that they're right.", "quantities": [{"quantity": "the solution energy at a cell's lowest site, from the element's gas (or diamond, or α-boron), in eV", "methods_and_checks": ["Plane-wave PAW DFT in VASP 6.6.1, as means over periodic cells of 100 to 120 atoms that learned potentials quenched. The learned potential PET-OMat-S 1.0 mapped the guest's sites and hops. PBEsol chose among them, and relaxed the lowest site and the highest saddle. r²SCAN and RPBE are single points on those structures, scaled to their own volumes of the host, and may themselves prefer others. r²SCAN overstates this host's moments. No value includes vibrations, and the search can miss a lower site or chain. Between the cells of one glass, the activation energy of diffusion has a standard deviation of about 15%. The solution energy's is 0.06 eV for H in alloys and 0.2 eV in nitrides and carbides (of a typical 0.4 eV), 0.2 to 0.3 eV for N, O and F (about 10%), 0.3 to 0.4 eV for B, C and Cl (35 to 50%), and 0.2, 0.45 and 0.7 eV for He, S and Ar (about 20%). Br's is 0.7 eV, as large as its typical value. A smaller difference between two hosts may be chance. This sort of case hasn't been checked against measurements. For H in metallic glasses, the same calculation mostly gave barriers that were too high, by 30 to 80%, and too low a D."], "members": [{"member": "amorphous Co₅₀Ti₅₀"}, {"member": "amorphous Co₅₅W₄₅"}]}, {"quantity": "the activation energy of permeation: the highest saddle on the lowest endless chain, from the element's gas (or diamond, or α-boron), in eV", "methods_and_checks": ["Plane-wave PAW DFT in VASP 6.6.1, as means over periodic cells of 100 to 120 atoms that learned potentials quenched. The learned potential PET-OMat-S 1.0 mapped the guest's sites and hops. PBEsol chose among them, and relaxed the lowest site and the highest saddle. r²SCAN and RPBE are single points on those structures, scaled to their own volumes of the host, and may themselves prefer others. r²SCAN overstates this host's moments. No value includes vibrations, and the search can miss a lower site or chain. Between the cells of one glass, the activation energy of diffusion has a standard deviation of about 15%. The solution energy's is 0.06 eV for H in alloys and 0.2 eV in nitrides and carbides (of a typical 0.4 eV), 0.2 to 0.3 eV for N, O and F (about 10%), 0.3 to 0.4 eV for B, C and Cl (35 to 50%), and 0.2, 0.45 and 0.7 eV for He, S and Ar (about 20%). Br's is 0.7 eV, as large as its typical value. A smaller difference between two hosts may be chance. This sort of case hasn't been checked against measurements. For H in metallic glasses, the same calculation mostly gave barriers that were too high, by 30 to 80%, and too low a D."], "members": [{"member": "amorphous Co₅₀Ti₅₀"}, {"member": "amorphous Co₅₅W₄₅"}]}, {"quantity": "the activation energy of diffusion: the highest saddle on the lowest endless chain, over the lowest site, in eV", "methods_and_checks": ["Plane-wave PAW DFT in VASP 6.6.1, as means over periodic cells of 100 to 120 atoms that learned potentials quenched. The learned potential PET-OMat-S 1.0 mapped the guest's sites and hops. PBEsol chose among them, and relaxed the lowest site and the highest saddle. r²SCAN and RPBE are single points on those structures, scaled to their own volumes of the host, and may themselves prefer others. r²SCAN overstates this host's moments. No value includes vibrations, and the search can miss a lower site or chain. Between the cells of one glass, the activation energy of diffusion has a standard deviation of about 15%. The solution energy's is 0.06 eV for H in alloys and 0.2 eV in nitrides and carbides (of a typical 0.4 eV), 0.2 to 0.3 eV for N, O and F (about 10%), 0.3 to 0.4 eV for B, C and Cl (35 to 50%), and 0.2, 0.45 and 0.7 eV for He, S and Ar (about 20%). Br's is 0.7 eV, as large as its typical value. A smaller difference between two hosts may be chance. This sort of case hasn't been checked against measurements. For H in metallic glasses, the same calculation mostly gave barriers that were too high, by 30 to 80%, and too low a D."], "members": [{"member": "amorphous Co₅₀Ti₅₀"}, {"member": "amorphous Co₅₅W₄₅"}]}]}